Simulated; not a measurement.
{"formula": "BaLa8Ir4", "space_group": "C2/m", "property": "Bader charges", "method": {"name": "r²SCAN, with Bader's analysis of the density", "program": "our DFT code", "known_error": "In our tests on over 100 crystals, our DFT code's and VASP's mean charges of an element differed by 0.01 e in the median, and by about 0.3 e at most, in perchlorates, where our DFT code's match a calculation with all the electrons."}, "notes": ["Sites are numbered by element in the order of the structure's list, and are given only where an element's atoms differ by 0.05 e or more.", "A Bader charge is not an oxidation state: in a salt it's usually smaller, and in an alloy it also counts how the atoms share the space.", "Our own script averages the atoms' charges, and gives any maximum of the density on a bond between two like atoms of a non-metal or metalloid to those atoms.", "Electrons between the atoms, as in an electride, count as an atom's unless the density has a maximum there.", "The values leave out spin–orbit coupling."], "caution": "The crystal's structure or ground state is in some doubt; see the notes after the results.", "structure": {"cell": {"a": 20.757, "b": 4.307, "c": 14.142, "beta": 132.17}, "sites": [["Ba", "2a", 0, 0, 0], ["La", "4i", 0.043, 0, 0.728], ["La", "4i", 0.2889, 0, 0.9324], ["La", "4i", 0.3343, 0, 0.6487], ["La", "4i", 0.358, 0, 0.4034], ["Ir", "4i", 0.1455, 0, 0.4646], ["Ir", "4i", 0.3353, 0, 0.1785]], "relaxed_in": "r²SCAN", "starting_structure": "a calculated one from the Alexandria database"}, "values": {"mean_charges_e": {"Ba": 0.44, "La": 1.04, "Ir": -2.18}, "charges_of_unlike_sites_e": {"La1": 1.12, "La2": 0.98, "La3": 0.9, "La4": 1.15}, "mean_basin_volumes_Å3": {"Ba": 49.7, "La": 33.4, "Ir": 37.9}}, "ground_state": {"method": "r²SCAN", "program": "our DFT code", "energy_above_hull_meV_per_atom": 6, "magnetic_order": "ferromagnetic", "kind_of_order_is_decided_in_this_method": false}, "notes_on_the_results": {"notes": ["The remaining notes are on the crystal's structure and ground state.", "The magnetic order is undecided, since the lowest states are too close to rank with confidence. DFT often gives a metal weak moments that the real one lacks, so this one's may not be real."]}, "run_times": {"this_property": ["Our DFT code, r²SCAN single point with Bader charges, 2 runs (13 atoms, 192 k-points, spin-polarised): 3.5 to 4.0 min each on 16 vCPUs."]}}